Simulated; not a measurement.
{"formula": "BaGeTeO6", "space_group": "P-6c2", "property": "point defect", "of": {"defect": "K on Ba's site"}, "method": {"name": "HSE06 supercell at one k-point, with the atoms held where r²SCAN left them after a search in PBEsol, and corrected for its size", "program": "VASP 6.6.1, with our DFT code for the band gap and the permittivities, and pydefect 0.10.1 for the correction", "known_error": "Only two deep acceptors' levels were checked, which were 0.06 and 0.13 eV deeper than measured; it binds localised holes less deeply than our study in r²SCAN, by up to 2 eV in the widest gaps."}, "notes": ["Charges from +3 to −1 were calculated, in a supercell of 72 atoms whose images lie 10.2 Å apart. There, at one mean-value k-point, away from Γ, VASP relaxed 16 defect structures with PBEsol, and then, with r²SCAN, the best at each charge that the defect held. A relaxation stops, often at its first step in the second functional, once it is predicted to gain under 4 meV more in the first or 8 meV in the second, and that gain is counted. One that runs out of steps may have up to 50 meV left. The size correction (after Kumagai and Oba) uses a static permittivity of 7.7 to 9.7 by axis.", "VASP then ran HSE06 on four of the defect's structures and on the perfect cell, with the atoms held. Those are the states that were stable in r²SCAN or might become so, and the hybrid hasn't tested any other charge. The valence-band top is the perfect cell's highest level, moved by r²SCAN's step from its k-point to the true top, and the gap of 4.9 eV is HSE06's by our DFT code. These values leave out spin–orbit coupling, which hardly changes the ground state's gap.", "Only the nearest neighbours are listed, so longer bonds may be left out.", "The remaining notes are on the crystal's structure and ground state.", "The gap in r²SCAN is typically 20 to 30% too narrow, by our tests."], "caution": "Some of these results are doubtful; see the notes after them.", "values": {"host_band_gap_eV": 4.95, "stable_charges": null, "transition_levels": [{"charges": "+2/-1", "above_valence_band_eV": null, "below_conduction_band_eV": null}]}, "structure": {"cell": {"a": 5.109, "c": 11.669}, "sites": [["Ba", "2b", 0, 0, 0.25], ["Ge", "2c", "1/3", "2/3", 0], ["Te", "2e", "2/3", "1/3", 0], ["O", "12l", 0.0039, 0.3885, 0.093]], "relaxed_in": "r²SCAN", "starting_structure": "a calculated one from the Open Quantum Materials Database"}, "ground_state": {"method": "r²SCAN", "program": "our DFT code", "energy_above_hull_meV_per_atom": 0, "magnetic_order": "none"}, "notes_on_the_results": {"notes": ["The study in r²SCAN has these doubts. At a charge of +2, but for the move of the valence-band top to HSE06's, holes are bound hardly more deeply than in the perfect crystal, if at all, and may lie on the host. So that charge isn't counted. The closed shell at a charge of +1 came out unstable beside a stable open one, from whose structure it wasn't started. So a lower form or spin of it may have been missed, and its energy and levels aren't settled. By this method a hole also traps itself in the perfect crystal, by 0.85 eV, so no more than the rest of its depth binds it to the defect. Whether a charge more positive than +1 is stable isn't known, since that turns on an energy that this method can't give. The hybrid ran only on its structures, so a level beside a charge of +2 and +1 isn't settled here either.", "As the Fermi level rises through the gap, the defect's charge seems to go from +2 to −1. (+2/−1) isn't settled, and came out 0.79 eV above the valence-band top and 4.15 eV below the conduction-band bottom. It takes more than one electron at once (negative U), and there the charge +1 lies 0.06 eV higher and 0 lies 0.19 eV higher.", "Counting from the valence-band top, the study from r²SCAN's energies, in the same gap, has (+2/0) unsettled at 0.53 eV; (0/−1) at 1.16 eV. That study's energy at a charge of 0 isn't plain r²SCAN's, whose self-interaction tends to spread a carrier. The trapped hole's energy is taken from its orbital, as calculated in the same structure without that carrier. Not all of that study's levels are settled.", "At a charge of −1, it has 6 O at 2.71 Å, where Ba had 6 O at 2.69 Å. At a charge of +2, with one unpaired electron and 88% of the atoms' spin on two O, it has 6 O at 2.61 to 2.94 Å, where Ba had 6 O at 2.69 Å, and one O atom has moved 1.7 Å off its site, and two O have formed a bond of 1.34 Å.", "At a charge of +2, HSE06 leaves a force of 1.7 eV/Å, net of any in the perfect cell, on an atom, so that state might gain up to some tenths of an eV by relaxing. With self-interaction taken out, the study in r²SCAN traps a hole 1.16 eV from the valence-band top, at a charge of 0. Methods can differ by half an eV or more on such a carrier, even on one structure.", "HSE06 often makes so wide a gap too narrow, by a few tenths of an eV or, in the widest, by over 2 eV, so levels may lie further from one edge or both than is given, and one just inside the true gap may be missed."]}, "run_times": {"this_property": ["Our DFT code, r²SCAN single point (18 atoms, 50 k-points): 15 s on 4 vCPUs (AMD EPYC).", "Our DFT code, HSE06 single point with band energies (18 atoms, 32 k-points, bands at 1 k-point): 45 s on 16 vCPUs (AMD EPYC).", "Our DFT code, r²SCAN single point with band energies (18 atoms, 108 k-points, bands at 4 k-points): 20 s on 4 vCPUs (AMD EPYC).", "Our DFT code, r²SCAN DFPT Γ-point phonons, permittivity and Born charges with their ground state (18 atoms, 50 k-points, further k-points of its own for the field's response): 74 s on 16 vCPUs (Intel Xeon).", "pydefect, finite-size charge corrections, 23 runs: 2 to 3 s each on 4 vCPUs, summing to 53 s.", "Its runs, timed or not, include those on the perfect crystal, and the semilocal search for the defect's structures."]}}